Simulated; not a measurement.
{"series": "The ions of YCl₃₋ₙ(SH)ₙ, in the gas", "what_changes": "the number of Cl ligands that SH replaces, n", "about": "These values are gathered from the members' own records, and the series may have further members that aren't given here. A pair of members is compared in the methods that have both. The methods disagree on it if two put it in opposite orders, each by more than any stated margin, and it's otherwise too close to tell if one is within that margin. Signs are counted likewise. A percentage is null where the mean size is within the margin. Agreement between methods doesn't show that they're right.", "quantities": [{"quantity": "the vertical ionisation energy, in eV", "methods_and_checks": ["Single points in PySCF, in a triple-zeta basis with diffuse functions (quadruple zeta for CCSD(T)), on ωB97X-D3(BJ) structures, with a shared spin–orbit shift and, unless the value is vertical, zero-point energy. A member may never have been made. The check that follows covers only the members that are marked as within it. On 24 measured vertical ionisation energies of transition metals' compounds (d⁰ and d¹⁰ halides and oxides, metallocenes and two carbonyls), ωB97M-V is off by a mean of 0.22 eV (2.3%), which passes the limit of 5% that was set beforehand, as do its trends."], "members": [{"member": "YCl3", "ωB97M-V": 11.57, "PBE0-D3(BJ)": 10.98, "r²SCAN-D4": 10.68, "B2GP-PLYP-D3(BJ)": 11.35, "CCSD(T)": 11.66}, {"member": "YCl2(SH)", "ωB97M-V": 10.05, "PBE0-D3(BJ)": 9.97, "r²SCAN-D4": 9.87, "B2GP-PLYP-D3(BJ)": 9.99, "CCSD(T)": 10.09}, {"member": "Y(SH)3", "ωB97M-V": 9.83, "PBE0-D3(BJ)": 9.22, "r²SCAN-D4": 8.96, "B2GP-PLYP-D3(BJ)": 9.54, "CCSD(T)": 9.84}], "agreement": {"margin": 0.05, "all methods": {"on_each_member's_sign": {"agree": 3, "disagree": 0}, "on_each_pair's_order": {"agree": 3, "disagree": 0}}, "PBE0-D3(BJ) against ωB97M-V": {"on_each_member's_sign": {"agree": 3, "disagree": 0}, "on_each_pair's_order": {"agree": 3, "disagree": 0}, "mean_difference": -0.427, "mean_absolute_difference_as_percent_of_the_mean_size": 4.1, "mean_absolute_difference_in_changes_between_members_as_percent_of_their_mean_size": 30.5}, "r²SCAN-D4 against ωB97M-V": {"on_each_member's_sign": {"agree": 3, "disagree": 0}, "on_each_pair's_order": {"agree": 3, "disagree": 0}, "mean_difference": -0.647, "mean_absolute_difference_as_percent_of_the_mean_size": 6.2, "mean_absolute_difference_in_changes_between_members_as_percent_of_their_mean_size": 40.8}, "B2GP-PLYP-D3(BJ) against ωB97M-V": {"on_each_member's_sign": {"agree": 3, "disagree": 0}, "on_each_pair's_order": {"agree": 3, "disagree": 0}, "mean_difference": -0.19, "mean_absolute_difference_as_percent_of_the_mean_size": 1.8, "mean_absolute_difference_in_changes_between_members_as_percent_of_their_mean_size": 13.2}, "CCSD(T) against ωB97M-V": {"on_each_member's_sign": {"agree": 3, "disagree": 0}, "on_each_pair's_order": {"agree": 3, "disagree": 0}, "mean_difference": 0.0467, "mean_absolute_difference_as_percent_of_the_mean_size": 0.4, "mean_absolute_difference_in_changes_between_members_as_percent_of_their_mean_size": 4.6}}}, {"quantity": "the adiabatic ionisation energy, in eV", "methods_and_checks": ["Single points in PySCF, in a triple-zeta basis with diffuse functions (quadruple zeta for CCSD(T)), on ωB97X-D3(BJ) structures, with a shared spin–orbit shift and, unless the value is vertical, zero-point energy. A member may never have been made. Each ion has the lowest form that any start reached. Other isomers weren't searched for, and may lie lower. The check that follows covers only the members that are marked as within it. On 23 measured adiabatic ionisation energies of transition metals' compounds (small oxides, carbonyls, Cp compounds and three monofluorides), ωB97M-V is off by a mean of 0.22 eV (2.9%), which passes the limit of 5% that was set beforehand, as do its trends."], "members": [{"member": "YCl3", "ωB97M-V": 10.6, "PBE0-D3(BJ)": 10.4, "r²SCAN-D4": 10.32, "B2GP-PLYP-D3(BJ)": 10.6, "CCSD(T)": 10.72}, {"member": "YCl2(SH)", "ωB97M-V": 9.38, "PBE0-D3(BJ)": 9.23, "r²SCAN-D4": 9.16, "B2GP-PLYP-D3(BJ)": 9.35, "CCSD(T)": 9.46}, {"member": "Y(SH)3", "ωB97M-V": 8.81, "PBE0-D3(BJ)": 8.57, "r²SCAN-D4": 8.52, "B2GP-PLYP-D3(BJ)": 8.74, "CCSD(T)": 8.9}], "agreement": {"margin": 0.05, "all methods": {"on_each_member's_sign": {"agree": 3, "disagree": 0}, "on_each_pair's_order": {"agree": 3, "disagree": 0}}, "PBE0-D3(BJ) against ωB97M-V": {"on_each_member's_sign": {"agree": 3, "disagree": 0}, "on_each_pair's_order": {"agree": 3, "disagree": 0}, "mean_difference": -0.197, "mean_absolute_difference_as_percent_of_the_mean_size": 2.0, "mean_absolute_difference_in_changes_between_members_as_percent_of_their_mean_size": 5.0}, "r²SCAN-D4 against ωB97M-V": {"on_each_member's_sign": {"agree": 3, "disagree": 0}, "on_each_pair's_order": {"agree": 3, "disagree": 0}, "mean_difference": -0.263, "mean_absolute_difference_as_percent_of_the_mean_size": 2.7, "mean_absolute_difference_in_changes_between_members_as_percent_of_their_mean_size": 3.9}, "B2GP-PLYP-D3(BJ) against ωB97M-V": {"on_each_member's_sign": {"agree": 3, "disagree": 0}, "on_each_pair's_order": {"agree": 3, "disagree": 0}, "mean_difference": -0.0333, "mean_absolute_difference_as_percent_of_the_mean_size": 0.3, "mean_absolute_difference_in_changes_between_members_as_percent_of_their_mean_size": 3.9}, "CCSD(T) against ωB97M-V": {"on_each_member's_sign": {"agree": 3, "disagree": 0}, "on_each_pair's_order": {"agree": 3, "disagree": 0}, "mean_difference": 0.0967, "mean_absolute_difference_as_percent_of_the_mean_size": 1.0, "mean_absolute_difference_in_changes_between_members_as_percent_of_their_mean_size": 2.2}}}, {"quantity": "the adiabatic electron affinity, in eV", "methods_and_checks": ["Single points in PySCF, in a triple-zeta basis with diffuse functions (quadruple zeta for CCSD(T)), on ωB97X-D3(BJ) structures, with a shared spin–orbit shift and, unless the value is vertical, zero-point energy. A member may never have been made. Each ion has the lowest form that any start reached. Other isomers weren't searched for, and may lie lower. The check that follows covers only the members that are marked as within it. On 36 measured adiabatic electron affinities of transition metals' compounds (mostly oxides and carbonyls, with only two halides), ωB97M-V is off by a mean of 0.20 eV (9.8%), which passes the limit of 12% that was set beforehand, as do its trends."], "members": [{"member": "YCl3", "ωB97M-V": 1.45, "PBE0-D3(BJ)": 1.54, "r²SCAN-D4": 1.59, "B2GP-PLYP-D3(BJ)": 1.52, "CCSD(T)": 1.55}, {"member": "YCl2(SH)", "ωB97M-V": 1.35, "PBE0-D3(BJ)": 1.44, "r²SCAN-D4": 1.47, "B2GP-PLYP-D3(BJ)": 1.42, "CCSD(T)": 1.46}, {"member": "Y(SH)3", "ωB97M-V": 1.25, "PBE0-D3(BJ)": 1.35, "r²SCAN-D4": 1.4, "B2GP-PLYP-D3(BJ)": 1.32, "CCSD(T)": 1.38}], "agreement": {"margin": 0.05, "all methods": {"on_each_member's_sign": {"agree": 3, "disagree": 0}, "on_each_pair's_order": {"agree": 3, "disagree": 0}}, "PBE0-D3(BJ) against ωB97M-V": {"on_each_member's_sign": {"agree": 3, "disagree": 0}, "on_each_pair's_order": {"agree": 3, "disagree": 0}, "mean_difference": 0.0933, "mean_absolute_difference_as_percent_of_the_mean_size": 6.9, "mean_absolute_difference_in_changes_between_members_as_percent_of_their_mean_size": 5.0}, "r²SCAN-D4 against ωB97M-V": {"on_each_member's_sign": {"agree": 3, "disagree": 0}, "on_each_pair's_order": {"agree": 3, "disagree": 0}, "mean_difference": 0.137, "mean_absolute_difference_as_percent_of_the_mean_size": 10.1, "mean_absolute_difference_in_changes_between_members_as_percent_of_their_mean_size": 15.0}, "B2GP-PLYP-D3(BJ) against ωB97M-V": {"on_each_member's_sign": {"agree": 3, "disagree": 0}, "on_each_pair's_order": {"agree": 3, "disagree": 0}, "mean_difference": 0.07, "mean_absolute_difference_as_percent_of_the_mean_size": 5.2, "mean_absolute_difference_in_changes_between_members_as_percent_of_their_mean_size": 0.0}, "CCSD(T) against ωB97M-V": {"on_each_member's_sign": {"agree": 3, "disagree": 0}, "on_each_pair's_order": {"agree": 3, "disagree": 0}, "mean_difference": 0.113, "mean_absolute_difference_as_percent_of_the_mean_size": 8.4, "mean_absolute_difference_in_changes_between_members_as_percent_of_their_mean_size": 15.0}}}, {"quantity": "the peak of the total cross section for ionisation by electrons, in Å²", "methods_and_checks": ["The binary-encounter-Bethe (BEB) model, on PySCF's Hartree–Fock orbitals with its threshold moved to DFT's ionisation energy, or on G₀W₀'s levels from ωB97X-D3(BJ). Both have core potentials beyond Ne. On 1 measured peak cross section of a transition metal's compound, BEB on Hartree–Fock's levels is off by 0.30 Å² (2.0%), but that is too few to judge."], "members": [{"member": "YCl3", "BEB on Hartree–Fock's levels": 13.1, "BEB on G₀W₀'s levels": 14.6}, {"member": "YCl2(SH)", "BEB on Hartree–Fock's levels": 14.1, "BEB on G₀W₀'s levels": 15.6}, {"member": "Y(SH)3", "BEB on Hartree–Fock's levels": 16.2, "BEB on G₀W₀'s levels": 17.9}], "agreement": {"BEB on G₀W₀'s levels against BEB on Hartree–Fock's levels": {"on_each_member's_sign": {"agree": 3, "disagree": 0}, "on_each_pair's_order": {"agree": 3, "disagree": 0}, "mean_difference": 1.57, "mean_absolute_difference_as_percent_of_the_mean_size": 10.8, "mean_absolute_difference_in_changes_between_members_as_percent_of_their_mean_size": 6.5}}}, {"quantity": "the mean static electronic polarisability, in Å³", "methods_and_checks": ["ωB97M-V without its VV10 term, in PySCF, with all electrons in x2c-TZVPPall and diffuse functions. The polarisability is the electronic part alone, from the dipole in small static fields. The check that follows covers only the members that are marked as within it. On 16 measured polarisabilities (of hydrides, halides, three metallocenes and OsO4), ωB97M-V is off by a mean of 0.31 Å³ (3.6%), which passes the limit of 6% that was set beforehand, as do its trends."], "members": [{"member": "YCl3", "ωB97M-V": 11.7}, {"member": "YCl2(SH)", "ωB97M-V": 13.2}, {"member": "Y(SH)3", "ωB97M-V": 16.3}]}]}